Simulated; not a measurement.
{"reaction": "Hf(NMe2)3(OSiH3) → Hf(NMe2)2(OSiH3) + NMe2", "what": "Loss of NMe2 from tris(dimethylamido)(siloxo)hafnium as a radical, in the gas", "ligands": {"NMe2": "dimethylamido", "OSiH3": "siloxo"}, "about": "Each species is calculated as one uncharged molecule in vacuum, in its lowest form found, whatever its form in a real solid, liquid or vapour. Molecules are chosen to fill series, and some have never been made.", "series": ["Loss of NMe2 from M(NMe2)3(OSiH3) as a radical, in the gas", "Loss of NMe2 from Hf(NMe2)3Z as a radical, in the gas"], "method": {"program": "The DFT code, in Gaussian basis sets, with all electrons and scalar relativity (X2C).", "structures": "Shapes, conformers and spins were searched with the learned potential OrbMol-v2. The lowest few of each spin were then relaxed in PBE0-D3(BJ), which also gave the harmonic vibrations. That used x2c-TZVPPall on C and H, and the energies' basis on other atoms.", "energies": "Single points on those structures, each with a search for lower electronic states, in x2c-TZVPPall (quadruple zeta from K on) with added diffuse functions, and with no counterpoise correction. Open shells are unrestricted, and so is a singlet where that lowers it. Each species has the spin that is lowest in ωB97M-V, which is the main method. ωB97M(2) is a double hybrid. Its second-order term can fail badly for a partly filled d shell, above all in the first row.", "CCSD(T)": "On restricted Hartree–Fock orbitals, in x2c-TZVPPall, plus MP2's change on going to x2c-QZVPPall with added diffuse functions. Hf to Hg instead have cc-pwCVTZ-PP and cc-pwCVQZ-PP, with core potentials. The valence is correlated, with any shells just under it, and the rest is frozen. It isn't extrapolated to a complete basis.", "thermal_terms": "An ideal gas at 1 bar, of rigid rotors with PBE0-D3(BJ)'s unscaled harmonic vibrations. The entropy of modes under about 100 cm⁻¹ is damped by Grimme's formula. Only one conformer counts, so entropies and free energies of floppy molecules are rough. All the methods share these terms, and the spin–orbit shift.", "charges_and_bond_orders": "Intrinsic charges and spin populations come from the DFT code's own form of intrinsic atomic orbitals, and bond orders are Wiberg–Mayer indices in similar orbitals.", "spin_orbit_coupling": "Its shift is that of self-consistent two-component PBE0, in a triple-zeta basis with spin–orbit core potentials on heavy atoms. A light degenerate radical has its first-order lowering instead, and a free F, Cl or Br atom has its hydride's shift plus that lowering (an atom's from the DFT code's built-in PBE atom)."}, "check_against_measurements": "This reaction counts as unchecked, as the check had too few cases like it. On 30 measured transition metals' bond enthalpies (nearly all to F, Cl or methyl, and none of them to Zr or Hf), ωB97M-V is off by a mean of 18 kJ/mol (4.8%), and passes the marks that were set beforehand.", "check_of_the_search": "Of 139 random reactions that were searched again, with 2.5 times the effort and other random starts, 0 of 263 species and 2 of 32 saddles came out over 4 kJ/mol lower. The largest fall in a barrier was 41 kJ/mol (13%). The reaction enthalpies moved by a mean of 0.1 kJ/mol (0.04%). That leaves out 1 whose repeat hadn't ended.", "products_less_reactants": {"enthalpy_at_298_K_kJ_per_mol": {"ωB97M-V": 392.9, "PBE0-D3(BJ)": 373.6, "r²SCAN-D4": 364.2, "ωB97M(2)": 397.3, "CCSD(T)": 396.6}, "agreement": "The 5 values agree on its sign. They span 33 kJ/mol, or 8% of ωB97M-V's.", "its_parts_kJ_per_mol": {"ωB97M-V electronic energy": 402.2, "spin–orbit shift": 0.2, "PBE0-D3(BJ) zero-point energy": -10.7, "heating to 298 K": 1.2}, "PBE0-D3(BJ)_entropy_at_298_K_J_per_mol_K": 199, "ωB97M-V_Gibbs_energy_at_1_bar_kJ_per_mol": {"298 K": 334, "500 K": 292, "700 K": 252}, "D3(BJ)_dispersion's_part_of_PBE0's_value_kJ_per_mol": 19.2}, "the_broken_bond_in_PBE0-D3(BJ)": {"ligand": "NMe2", "distances_Å": {"Hf–N": 2.023}, "bond_order": 0.98, "relaxed_force_constant_N_per_m": 314, "ligand's_intrinsic_charge_e": -0.32, "ligand's_Bader_charge_e": -0.59, "electronic_energy_to_part_the_unrelaxed_fragments_kJ_per_mol": 409, "their_relaxation_afterwards_kJ_per_mol": {"the rest": -25, "the ligand": -2}}, "ceilings_on_the_rate": {"method": "A rough ceiling, as no path was searched: the equilibrium constant, times the rate at which the two products would rejoin if every collision of hard spheres 5 Å across did so, and at most kT/h. A barrier to rejoining, a change of spin or the need to line up makes the real rate lower, perhaps by powers of ten. It's the forward rate alone, in the high-pressure limit, so a small molecule at a reactor's pressure can be far slower, and a surface far faster. The rates aren't checked against measurements, and an error of 10 kJ/mol changes one 8-fold at 300 °C. The methods share their entropies, whose error can be tenfold too, and isn't in the spread.", "200 °C": {"log10_of_the_rate_per_s": {"ωB97M-V": -23.1, "PBE0-D3(BJ)": -21.0, "r²SCAN-D4": -19.9, "ωB97M(2)": -23.6, "CCSD(T)": -23.5}, "spread_across_methods_in_powers_of_ten": 3.7, "in_ωB97M-V": {"set_by": "the products' parting", "ΔH_kJ_per_mol": 391, "log10_of_the_prefactor_of_exp(−ΔH/RT)_per_s": 20.1}}, "300 °C": {"log10_of_the_rate_per_s": {"ωB97M-V": -15.5, "PBE0-D3(BJ)": -13.8, "r²SCAN-D4": -12.9, "ωB97M(2)": -15.9, "CCSD(T)": -15.9}, "spread_across_methods_in_powers_of_ten": 3.0, "in_ωB97M-V": {"set_by": "the products' parting", "ΔH_kJ_per_mol": 390, "log10_of_the_prefactor_of_exp(−ΔH/RT)_per_s": 20.0}}, "400 °C": {"log10_of_the_rate_per_s": {"ωB97M-V": -10.2, "PBE0-D3(BJ)": -8.7, "r²SCAN-D4": -8.0, "ωB97M(2)": -10.6, "CCSD(T)": -10.5}, "spread_across_methods_in_powers_of_ten": 2.6, "in_ωB97M-V": {"set_by": "the products' parting", "ΔH_kJ_per_mol": 389, "log10_of_the_prefactor_of_exp(−ΔH/RT)_per_s": 19.9}}}, "species": [{"species": "Hf(NMe2)3(OSiH3)", "name": "tris(dimethylamido)(siloxo)hafnium", "formula": "C6H21HfN3OSi", "spin": "singlet", "starts_relaxed": {"by the learned potential": 32, "by DFT, until clearly higher": 2}, "in_PBE0-D3(BJ)": {"bonds_to_the_centre": [{"ligand": "NMe2", "count": 3, "distances_Å": {"Hf–N": 2.023}, "bond_order": 0.98, "relaxed_force_constant_N_per_m": 314, "ligand's_intrinsic_charge_e": -0.32}, {"ligand": "OSiH3", "count": 1, "distances_Å": {"Hf–O": 1.967}, "bond_order": 0.84, "relaxed_force_constant_N_per_m": 326, "ligand's_intrinsic_charge_e": -0.47}], "angles_degrees": {"N–Hf–N": [108], "N–Hf–O": [111]}, "centre's_charge_e": {"intrinsic": 1.43, "Bader": 2.5}, "dipole_moment_D": 1.53, "highest_filled_level_eV": -6.12, "orbital_gap_eV": 5.74, "zero_point_energy_kJ_per_mol": 715.7, "entropy_at_298_K_J_per_mol_K": 620, "strongest_harmonic_infrared_bands_[cm⁻¹,km/mol]": [[973, 655], [988, 380], [1053, 420], [2192, 299], [2970, 660]], "atoms_Å": "Hf 0.000 0.000 0.000; C 1.719 -2.256 -1.389; N 0.772 -1.174 -1.455; C 0.378 -0.867 -2.811; H 2.635 -2.031 -1.955; H 2.003 -2.451 -0.353; H 1.303 -3.185 -1.804; H -0.332 -0.032 -2.836; H -0.113 -1.722 -3.297; H 1.236 -0.580 -3.434; C 0.492 -1.117 2.911; N 0.957 -0.443 1.727; C 2.313 0.037 1.862; H 0.524 -0.461 3.793; H 1.106 -1.998 3.142; H -0.538 -1.454 2.779; H 3.022 -0.785 2.033; H 2.639 0.558 0.954; H 2.419 0.745 2.696; C -2.731 -1.544 -0.381; N -1.947 -0.502 0.228; C -2.731 0.346 1.095; H -2.110 -2.155 -1.038; H -3.558 -1.135 -0.980; H -3.178 -2.208 0.372; H -2.114 1.138 1.536; H -3.172 -0.219 1.928; H -3.553 0.839 0.557; Si 0.335 3.463 -0.869; O 0.195 1.904 -0.452; H -0.103 3.672 -2.277; H 1.748 3.915 -0.749; H -0.505 4.321 0.011"}}, {"species": "Hf(NMe2)2(OSiH3)", "name": "bis(dimethylamido)(siloxo)hafnium", "formula": "C4H15HfN2OSi", "spin": "doublet", "⟨S²⟩_in_ωB97M-V": 0.752, "starts_relaxed": {"by the learned potential": 32, "by DFT, until clearly higher": 3}, "in_PBE0-D3(BJ)": {"bonds_to_the_centre": [{"ligand": "NMe2", "count": 2, "distances_Å": {"Hf–N": 2.016}, "bond_order": 1.03, "relaxed_force_constant_N_per_m": 316, "ligand's_intrinsic_charge_e": -0.31}, {"ligand": "OSiH3", "count": 1, "distances_Å": {"Hf–O": 1.942}, "bond_order": 0.94, "relaxed_force_constant_N_per_m": 351, "ligand's_intrinsic_charge_e": -0.44}], "angles_degrees": {"N–Hf–N": [123], "N–Hf–O": [118, 119]}, "centre's_charge_e": {"intrinsic": 1.06, "Bader": 1.93}, "centre's_intrinsic_spin_population": 1.04, "dipole_moment_D": 1.7, "highest_filled_level_eV": -4.36, "orbital_gap_eV": 3.1, "zero_point_energy_kJ_per_mol": 502.3, "entropy_at_298_K_J_per_mol_K": 540, "strongest_harmonic_infrared_bands_[cm⁻¹,km/mol]": [[970, 671], [986, 220], [1048, 371], [2208, 248], [2980, 403]], "atoms_Å": "Hf 0.000 0.000 0.000; C 1.501 0.903 2.576; N 0.822 1.249 1.353; C 0.769 2.680 1.154; H 1.534 -0.180 2.719; H 2.537 1.267 2.581; H 0.997 1.333 3.453; H 0.234 3.181 1.972; H 0.252 2.928 0.223; H 1.775 3.117 1.099; C 0.612 -2.801 1.259; N 0.034 -2.005 0.207; C -0.588 -2.828 -0.807; H 1.081 -2.171 2.020; H 1.385 -3.480 0.874; H -0.145 -3.416 1.764; H -1.396 -3.443 -0.389; H -1.024 -2.214 -1.601; H 0.136 -3.506 -1.278; Si -1.635 1.170 -2.936; O -0.860 0.768 -1.563; H -2.125 -0.051 -3.632; H -2.801 2.042 -2.635; H -0.718 1.900 -3.851"}}, {"species": "NMe2", "name": "dimethylaminyl radical", "formula": "C2H6N", "smiles": "C[N]C", "spin": "doublet", "⟨S²⟩_in_ωB97M-V": 0.754}], "run_times": ["search over shapes, conformers and spins, with the learned potential OrbMol-v2, 3 runs (9 to 33 atoms): 11 to 295 s each on 4 vCPUs (AMD EPYC).", "PBE0-D3(BJ) relaxations and vibrations, in the DFT code, 2 runs (24 to 33 atoms): 730 to 1,409 s each on 16 vCPUs (AMD EPYC).", "single points in four functionals, with PBE0's charges and bond orders, in the DFT code, 2 runs (24 to 33 atoms): 248 to 296 s each on 16 vCPUs (AMD EPYC).", "PBE0-D3(BJ) relaxations and vibrations, in the DFT code (9 atoms): 16 s on 4 vCPUs (AMD EPYC).", "single points in four functionals, with PBE0's charges and bond orders, in the DFT code (9 atoms): 31 s on 4 vCPUs (AMD EPYC).", "PBE0 single points without and with spin–orbit coupling, in the DFT code (33 atoms): 43 s on 16 vCPUs (AMD EPYC).", "CCSD(T) in a triple-zeta basis, and MP2 in a quadruple-zeta one, in the DFT code, 2 runs (24 to 33 atoms): 72 to 86 s each on one H200.", "PBE0 single points without and with spin–orbit coupling, in the DFT code (24 atoms): 196 s on 8 vCPUs (AMD EPYC).", "PBE0 single points without and with spin–orbit coupling, in the DFT code (9 atoms): 23 s on 4 vCPUs (AMD EPYC).", "CCSD(T) in a triple-zeta basis, and MP2 in a quadruple-zeta one, in the DFT code (9 atoms): 28 s on 8 vCPUs (AMD EPYC).", "PBE0-D3(BJ) single points of the two unrelaxed fragments, in the DFT code (24 atoms): 48 s on 8 vCPUs (AMD EPYC)."]}